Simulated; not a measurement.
{"formula": "Zr3SnN2", "space_group": "P6_3/mmc", "property": "relaxed structure and formation energy", "method": {"name": "r²SCAN", "program": "dft", "known_error": "On compounds other than oxides and halides in our tests, it missed measured formation enthalpies by 0.06 eV per atom and volumes by 1.6% on average. Its competing phases and elements may have used any of our builds. Put on one zero, their energies agreed within 0.13 meV per atom in nine of ten, but about one magnetic run in fifty ended in another state."}, "notes": ["A learned potential took the relaxation's first steps, and DFT finished it. No distortion of lower symmetry was looked for, except any that an order of spins or orbitals brings, so the crystal may be unstable against one.", "The values with spin–orbit coupling rest on a further run, with no atom moved. All the others leave it out.", "The hull is built from a list of measured and predicted phases of these elements, in the same method. Most of those were relaxed by a learned potential and then loosely by DFT, which in a few left the potential's cell as it was.", "In our tests the cohesive energies of 22 transition metals missed by 0.4 eV per atom on average, and a compound carries its elements' errors in proportion.", "The states at the Fermi level are averaged over about 0.1 eV.", "A label such as Zr1 counts that element's sites, in the structure's order.", "The formation energy is relative to ω-Zr (lower in r²SCAN than its usual form), grey Sn and N₂ molecules.", "Our list of phases has no other structure of this formula, so none was compared."], "structure": {"cell": {"a": 3.245, "c": 20.311}, "sites": [["Zr", "2a", 0, 0, 0], ["Zr", "4f", "1/3", "2/3", 0.1304], ["Sn", "2b", 0, 0, 0.25], ["N", "4f", "1/3", "2/3", 0.5636]], "relaxed_in": "r²SCAN", "before_relaxation": {"source": "a calculated one from the Open Quantum Materials Database", "space_group": "P6_3/mmc", "cell": {"a": 3.26, "c": 20.275}, "sites": [["Zr", "2a", 0, 0, 0], ["Zr", "4f", "1/3", "2/3", 0.1305], ["Sn", "2b", 0, 0, 0.25], ["N", "4f", "1/3", "2/3", 0.5651]]}}, "values": {"formation_energy_eV_per_atom": -1.458, "energy_above_hull_meV_per_atom": 42, "cohesive_energy_eV_per_atom": 6.44, "band_gap_eV": 0.0, "states_at_fermi_level_per_eV_per_atom": 0.29, "unenhanced_sommerfeld_coefficient_mJ_per_K2_per_mol_of_atoms": 0.68, "density_g_per_cm3": 7.54, "volume_Å3_per_atom": 15.43, "magnetic_order": "none", "formation_energy_with_spin_orbit_eV_per_atom": -1.458, "band_gap_with_spin_orbit_eV": 0.0, "states_at_fermi_level_with_spin_orbit_per_eV_per_atom": 0.29, "dimensions_of_bonding": 3, "is_polar": false, "nearest_neighbours_Å": {"Zr–N": 2.28, "Zr–Sn": 3.07}, "neighbours": {"Zr1": "6 N at 2.28 Å and 12 Zr at 3.24 Å [ZrN₆ octahedron]", "Zr2": "3 N at 2.31 Å, 3 Sn at 3.07 Å and 9 Zr at 3.24 Å", "Sn": "6 Zr at 3.07 Å and 6 Sn at 3.24 Å [anticuboctahedron]", "N": "6 Zr (3 at 2.28 and 3 at 2.31 Å) [NZr₆ octahedron]"}, "lowest_mixture_of_other_formulas": [{"formula": "ZrN", "space_group": "P6_3/mmc", "share_of_atoms": 0.667, "formation_energy_eV_per_atom": -1.953, "structure_is_from": "our own calculations"}, {"formula": "Zr5Sn4", "space_group": "P6_3/mcm", "share_of_atoms": 0.25, "formation_energy_eV_per_atom": -0.65, "structure_is_from": "the Materials Project"}, {"formula": "ZrSn2", "space_group": "Fddd", "share_of_atoms": 0.083, "formation_energy_eV_per_atom": -0.434, "structure_is_from": "the Materials Project"}], "energy_above_that_mixture_meV_per_atom": 42}, "notes_on_the_results": {"notes": ["Through its 6 N, Zr1 shares edges with 12 Zr, and corners with 6 Zr (Zr–N–Zr 179°). Through its 3 N, Zr2 shares edges with 3 Zr, and corners with 9 Zr (Zr–N–Zr 89 to 179°). That count leaves out Sn.", "The ZrN in the mixture lies 16 meV per atom below a measured form, which is in space group Fm-3m (COD 1538058).", "No lower state came from starting with parallel spins.", "Its electrons could fill whole bands, but these overlap the next by at least 0.71 eV."]}, "run_times": {"relaxation_and_ground_state": ["The learned potential PET-MAD, first guess at the structure, which DFT may not use (12 atoms): 23 s on 4 vCPUs (AMD EPYC).", "r²SCAN single point, 5 runs (12 atoms): from 9 s (242 k-points, light settings) to 17 s (242 k-points, spin-polarised, light settings) on 4 vCPUs (AMD EPYC), summing to 71 s.", "r²SCAN relaxation, 2 runs (12 atoms): 11 s (242 k-points, 6 steps) and 14 s (675 k-points, 5 steps) on 16 vCPUs (AMD EPYC).", "r²SCAN single point with band energies (12 atoms, 288 k-points, bands at 138 k-points): 10 s on 16 vCPUs (AMD EPYC).", "r²SCAN single point with density of states (12 atoms, 162 k-points, 1,296-point k-mesh for the density of states): 14 s on 4 vCPUs (AMD EPYC).", "r²SCAN+SOC single point with density of states (12 atoms, 162 k-points, 1,296-point k-mesh for the density of states): 23 s on 16 vCPUs (AMD EPYC).", "Together these used 23 vCPU-minutes."]}}